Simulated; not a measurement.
{"formula": "CeMn(AsO4)2", "space_group": "I-4m2", "property": "magnetic ground state among collinear orders", "method": {"name": "r²SCAN+U (U = 1 eV on Ce and 1.7 eV on Mn)", "program": "dft", "known_error": "On oxides and halides with a U in our tests, it told rightly whether a magnet has a net moment or is an antiferromagnet in 158 of 184, missed measured ordered moments by 0.3 μB on average, and gave an order to 10 of 11 that really have none."}, "notes": ["The moments are spins alone, and a site's is that within a sphere whose radius is about 0.4 of its atom's shortest bond.", "In our tests on oxides of divalent Mn or Ni, the gap in r²SCAN with a U was mostly too narrow, by up to 1.8 eV."], "caution": "Some of these results are doubtful; see the notes after them.", "values": {"magnetic_order": "antiferromagnetic", "kind_of_order_is_decided_in_this_method": true, "net_moment_μB_per_formula_unit": 0.0, "site_moments_μB": {"Mn": [4.39, -4.39]}, "list_of_orders": [{"order": "the ground state's order (spins opposed in half of the Mn–Mn pairs at 5.88 Å, none at 6.32 Å and all at 7.01 Å)", "energy_meV_per_magnetic_atom": -2.0}, {"order": "spins opposed in half of the Mn–Mn pairs at 5.88 Å, all at 6.32 Å and all at 7.01 Å", "energy_meV_per_magnetic_atom": -2.0}, {"order": "spins opposed in half of the Mn–Mn pairs at 5.88 Å, all at 6.32 Å and half at 7.01 Å", "energy_meV_per_magnetic_atom": -1.1}, {"order": "spins opposed in all of the Mn–Mn pairs at 5.88 Å, none at 6.32 Å and none at 7.01 Å", "energy_meV_per_magnetic_atom": -0.6}, {"order": "parallel spins", "energy_meV_per_magnetic_atom": 0}]}, "structure": {"cell": {"a": 7.011, "c": 6.321}, "sites": [["Ce", "2a", 0, 0, 0], ["Mn", "2c", 0, 0.5, 0.25], ["As", "2b", 0, 0, 0.5], ["As", "2d", 0, 0.5, 0.75], ["O", "8i", 0.1842, 0, 0.6742], ["O", "8i", 0.3168, 0, 0.0781]], "relaxed_in": "r²SCAN+U (U = 1 eV on Ce and 1.7 eV on Mn)", "starting_structure": "a calculated one from the Alexandria database"}, "ground_state": {"method": "r²SCAN+U", "program": "dft", "energy_above_hull_meV_per_atom": 22}, "notes_on_the_results": {"notes": ["By their coarse meshes of k-points, the list's energies can be several meV off.", "Spins are opposed in half of the Mn–Mn pairs at 5.88 Å and in none at 6.32 Å. The spins form alternating (110) layers, 5.0 Å apart.", "This is the lowest state found from five collinear starts. The list's distances and energies, per Mn, are from rougher runs with fewer k-points, on the structure relaxed from parallel spins. With the full k-points, and relaxed only where that promised a gain, this state lies 2.1 meV per Mn below parallel spins. Relaxing this order promised next to no gain, so its structure is the one to which the parallel start relaxed."]}}